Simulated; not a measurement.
{"formula": "BaGa2Si2O8", "space_group": "C2/c", "property": "point defect", "of": {"defect": "Ga vacancy", "site": ["Ga", "8f", 0.0762, 0.1239, 0.534]}, "method": {"name": "r²SCAN supercell at one k-point, searched from several starting structures in PBEsol, corrected for its size, and set against HSE06's band edges", "program": "VASP 6.6.1, with our DFT code for the band edges and the permittivity, and pydefect 0.10.1 for the correction", "known_error": "This sort of defect wasn't checked systematically, but donors' levels deeper than 0.1 eV were 0.4 eV from measured ones on average, and anion vacancies' 0.6 eV; formation energies were 0.5 eV off for Schottky and Frenkel pairs, nearly all in halides, and a like calculation of neutral oxygen vacancies was 0.8 eV off."}, "notes": ["Only the nearest neighbours are listed, so longer bonds may be left out.", "The remaining notes are on the crystal's structure and ground state.", "A real form can lie above another if it is made at high pressure or temperature. DFT can also misrank two forms, as r²SCAN puts rutile above anatase, and hcp Co above bcc.", "The gap in r²SCAN is typically 20 to 30% too narrow, by our tests."], "caution": "Some of these results are doubtful; see the notes after them.", "values": {"stable_charges": null, "transition_levels": null, "formation_energy_with_fermi_level_at_valence_band_top_eV": null, "formation_energy_with_fermi_level_in_mid_gap_eV": null}, "structure": {"cell": {"a": 13.497, "b": 13.243, "c": 8.75, "beta": 100.86}, "sites": [["Ba", "8f", 0.1861, 0.2499, 0.2157], ["Ga", "8f", 0.0762, 0.1239, 0.534], ["Ga", "8f", 0.1301, 0.434, 0.886], ["Si", "8f", 0.0766, 0.3621, 0.5204], ["Si", "8f", 0.1444, 0.0706, 0.9046], ["O", "8f", 0.0447, 0.3676, 0.9917], ["O", "8f", 0.0604, 0.1172, 0.9967], ["O", "8f", 0.1072, 0.2496, 0.4689], ["O", "8f", 0.1159, 0.4308, 0.3894], ["O", "8f", 0.1353, 0.051, 0.3984], ["O", "8f", 0.1376, 0.3838, 0.6951], ["O", "8f", 0.1425, 0.1187, 0.7341], ["O", "8f", 0.2499, 0.1159, 0.0043]], "relaxed_in": "r²SCAN", "starting_structure": "a measured one from the Crystallography Open Database"}, "ground_state": {"method": "r²SCAN", "program": "our DFT code", "energy_above_hull_meV_per_atom": 10, "magnetic_order": "none"}, "notes_on_the_results": {"notes": ["Charges from +3 to −3 were calculated, in a supercell of 104 atoms whose images lie 12.0 Å apart. There, at one mean-value k-point, away from Γ, VASP relaxed 57 defect structures with PBEsol, and then, with r²SCAN, the best at each charge that the defect held. A relaxation stops, often at its first step in the second functional, once it is predicted to gain under 4 meV more in the first or 8 meV in the second, and that gain is counted. One that runs out of steps may have up to 50 meV left. The size correction (after Kumagai and Oba) uses a static permittivity of 6.3 to 9.7 by axis. Of two sites it is on the one that is lowest at a charge of −3, by 0.32 eV in PBEsol. Its other charges were started only there, and on another site its levels may differ.", "The band edges are HSE06's, by our DFT code, 6.0 eV apart. Aligned by the mean electrostatic potential, HSE06's valence-band top lies 0.84 eV below r²SCAN's, and its conduction-band bottom 0.37 eV above r²SCAN's, whose gap is 4.80 eV with the supercell's settings. Unless it is said below, a deep level stays put while those edges move, so its depth changes by that edge's shift.", "The defect's levels aren't settled, since at a charge of +1 the whole cell rearranged. Started from the same rearrangement, the perfect supercell gains nothing that matters in PBEsol, so the rearrangement is the defect's own, and reaches too far for this cell.", "The study goes on without counting those runs of the defect, so none of the numbers below is settled. As the Fermi level rises through the gap, the defect's charge goes from +2 to +1, then 0, then −1, then −3. (+2/+1) lies 1.48 eV above the valence-band top and 4.52 eV below the conduction-band bottom. (+1/0) lies 2.05 eV above the valence-band top and 3.95 eV below the conduction-band bottom. (0/−1) lies 2.22 eV above the valence-band top and 3.77 eV below the conduction-band bottom. (−1/−3) lies 3.13 eV above the valence-band top and 2.87 eV below the conduction-band bottom. It takes more than one electron at once, but there the charge −2 lies 0.06 eV higher, so near that a negative U isn't shown.", "At a charge of −3, its 4 nearest O (at first 1.82 Å away) move by 0.1 to 0.6 Å outwards. At a charge of −1, one O atom nearby moves 1.4 Å, and then has 1 O at 1.46 Å and 1 Si at 1.69 Å, while 2 other O atoms move 0.8 to 1.2 Å. At a charge of 0, with one unpaired electron and 74% of the atoms' spin on one O, one O atom nearby moves 1.3 Å, and then has 1 O at 1.47 Å and 1 Si at 1.70 Å, while one other O atom moves 1.2 Å. At a charge of +1, one O atom nearby moves 2.7 Å, into the empty site, and then has 2 O at 1.44 to 1.48 Å. At a charge of +2, with one unpaired electron and 66% of the atoms' spin on one O, one O atom nearby moves 2.8 Å, into the empty site, and then has 2 O at 1.42 to 1.46 Å.", "Formation energy, not settled: 5.59 eV with the Fermi level in mid-gap (2.84 eV at the valence-band top and −3.15 eV at the conduction-band bottom), under the conditions of growth that favour the defect most, with a chemical potential, counted from the element at 0 K, of −3.72 eV for Ga, in equilibrium with O₂ gas at 1000 K and 1 bar and solid BaSi₂O₅ from the Materials Project. Under the conditions that favour it least, it costs 3.72 eV more. Where the energy is below zero, the defect would form until it had moved the Fermi level.", "At a charge of −3 the defect can capture a hole from the valence-band top, which frees 3.07 eV. Its luminescence isn't settled, since its levels aren't, so these numbers are only for information. The atoms then move, by 4.3 amu^½ Å in mass-weighted distance, and give 0.83 eV to phonons, so the emission peaks at 2.24 eV. Of that relaxation, 0.37 eV is the correction for the cell's size, mostly for the ions' polarisation beyond it. The motion and its forces are only those within the cell. By the forces that set off that motion, the phonons' mean energy is 63 meV, and so the Huang–Rhys factor is 13. That makes the band 0.54 eV wide at half its height in the cold, and 0.59 eV at 300 K. The two states' parabolas cross 1.5 eV up, which is the classical barrier to capture without light. Any error in HSE06's gap passes into these energies. This capture is at the level (−2/−3), 3.07 eV above the valence-band top and 2.93 eV below the conduction-band bottom. That isn't among the levels above, since the state at a charge of −2 misses being stable by 0.06 eV where it comes nearest. In that state, with one unpaired electron and 77% of the atoms' spin on two O, its 4 nearest O (at first 1.82 Å away) move by up to 0.4 Å outwards.", "At a charge of +3, +1 and −1 at least one starting structure didn't settle, or rearranged the whole cell, and is left out. At a charge of −1 or above, the vacancy's holes can bond the anions around it in many ways. So further starting structures brought those anions together, or moved one towards the empty site. The most promising new structures, if any, were also relaxed in r²SCAN, and count where it finds them clearly lower. A still lower one isn't ruled out.", "These further numbers aren't settled. Another state at a charge of +1 isn't counted, since the whole cell rearranged. If it is counted, then by r²SCAN's own states, at +3, +2, +1, 0, −1, −2 and −3, (+2/+1) lies 1.41 eV above the valence-band top, and (+1/0) lies 2.11 eV above the valence-band top.", "The remaining notes are on the crystal's structure and ground state.", "The crystal lies 10 meV per atom above another structure of this formula, one built by analogy with a form of BaAl₂Si₂O₈, in space group P2_1/c."]}, "run_times": {"this_property": ["Our DFT code, r²SCAN single point (52 atoms, 18 k-points): 15 s on 16 vCPUs (AMD EPYC).", "Our DFT code, HSE06 single point (52 atoms, 8 k-points): 4.4 min on 32 vCPUs (AMD EPYC).", "Our DFT code, r²SCAN single point with band energies (52 atoms, 30 k-points, bands at 4 k-points): 23 s on 16 vCPUs (AMD EPYC).", "Our DFT code, r²SCAN DFPT Γ-point phonons, permittivity and Born charges with their ground state (52 atoms, 18 k-points, further k-points of its own for the field's response): 5.2 min on 16 vCPUs (Intel Xeon).", "pydefect, finite-size charge corrections, 65 runs: 2 to 4 s each on 4 vCPUs, summing to 3.3 min.", "Its runs, timed or not, include those on the perfect crystal, and any on an element, but not those behind its hull of competing phases."]}}